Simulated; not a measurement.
{"formula": "Rb2IF", "space_group": "P4/nmm", "property": "refractive index and optical absorption", "method": {"name": "r²SCAN+rVV10 by independent particles, moved to HSE06's gap, without excitons, local fields, phonons or spin–orbit coupling", "program": "dft", "known_error": "In our tests on 54 crystals with direct gaps over 1.2 eV, it missed the refractive index measured below the gap by 3% on average, while Abbe numbers were about a quarter too high, and absorption near the edge was often only half the measured."}, "notes": ["The onsets rest on HSE06's gap, which is too narrow in such halides, and leave out excitons, which lower a real edge and so take back part of that error. In our tests on five, that gap lay from 1.5 eV under the measured edge of absorption to 0.3 above it.", "The remaining notes are on the crystal's structure and ground state.", "The gap of a halide in r²SCAN+rVV10 is typically 25 to 35% too narrow, by our tests.", "With spin–orbit coupling a gap in r²SCAN+rVV10 is usually too narrow, so it needn't be nearer the real one than the gap without."], "caution": "Some of these results are doubtful; see the notes after them.", "values": {"refractive_index_at_long_wavelengths": 1.64, "electronic_permittivity": 2.68, "refractive_index_at_589_nm": 1.66, "refractive_index_at_589_nm_by_polarisation": {"across c": 1.67, "along c": 1.65}, "birefringence_at_long_wavelengths": 0.012, "birefringence_at_589_nm": 0.014, "abbe_number": 33, "onset_of_direct_absorption_at_1_per_μm_eV": 5.25, "onset_above_band_gap_eV": 0.02, "onset_of_direct_absorption_at_10_per_μm_eV": 5.87, "direct_absorption_at_589_nm_per_μm": 0, "efficiency_of_an_ideal_solar_cell_0.5_μm_thick_by_direct_absorption_percent": 0.0}, "structure": {"origin_choice": 2, "cell": {"a": 5.195, "c": 10.253}, "sites": [["Rb", "2a", 0.75, 0.25, 0], ["Rb", "2c", 0.25, 0.25, 0.3387], ["I", "2c", 0.25, 0.25, 0.7], ["F", "2c", 0.25, 0.25, 0.085]], "relaxed_in": "r²SCAN+rVV10", "starting_structure": "a calculated one from the Alexandria database"}, "ground_state": {"method": "r²SCAN+rVV10", "program": "dft", "energy_above_hull_meV_per_atom": 0, "magnetic_order": "none"}, "notes_on_the_results": {"notes": ["Every transition is moved up by 0.54 eV, which makes the least direct gap 5.24 eV, as in HSE06. That is also its band gap, to within 0.02 eV.", "The transition across r²SCAN+rVV10's least direct gap, at Γ, is allowed: its Kane energy 2|p|²/m is 4.97 eV, as a mean over polarisations (7.5 across c and 0.00 along c). That is summed over the 2 transitions within about 0.03 eV of the lowest. Another strong transition lies only 0.03 eV higher, and isn't counted.", "The polarisations' onsets lie close together: their spread, from where one reaches 1 per μm to where all do, is 0.04 eV.", "Up to 12 eV, the mean ε₂, smoothed by 0.1 eV, has peaks of 4.8 at 6.9 eV, 4.0 at 7.9 eV and 3.9 at 9.5 eV.", "Spin–orbit coupling, which is left out, narrows the least direct gap by 0.33 eV, and may move the onsets by as much."]}, "run_times": {"this_property": ["HSE06 single point with band energies (8 atoms, 18 k-points, bands at 4 k-points): 14 s on 16 vCPUs (Intel Xeon).", "r²SCAN+rVV10 single point with independent-particle optics (8 atoms, 64 k-points, 90 bands, k·p interpolation between the k-points): 66 s on 4 vCPUs (Intel Xeon).", "r²SCAN+rVV10 single point with independent-particle optics (8 atoms, 64 k-points, 1 k-point for the optics, 26 empty bands): 41 s on 4 vCPUs (Intel Xeon).", "Together these used 11 vCPU-minutes."]}}